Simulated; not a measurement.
{"formula": "SrPt3Si", "space_group": "C2/m", "property": "optical response and colour of a metal", "method": {"name": "r²SCAN", "program": "dft", "known_error": "In our tests on 21 metals, its reflectance near 633 nm missed the measured one by 4 percentage points in the median, but by 19 to 28 in copper, TiN and AuAl₂, and in an earlier test by 38 in VN."}, "notes": ["The spectrum is that of independent particles, without local fields or spin–orbit coupling. The free electrons' damping isn't calculated, but taken as 0.1 eV. The transitions between bands are smeared by 0.1 eV, and their lifetimes, which would smooth peaks and dips, are left out.", "A reflectance is a flat surface's at normal incidence, and the colour is that of its mirror reflection in daylight. They and ε are means over polarisations. The film is free-standing and has that mean ε, and the sunlight is AM1.5G. The sphere is far smaller than the wavelength, and a value for a range is a mean over photon energy.", "The lowest plasmon is taken as the first energy at which ε₁ rises through zero with an ε₂ under 2, or under 5 if that zero is sharp. The strongest peak of energy loss can lie far higher. Over 8 eV ε₁ often grazes zero, so the plasmon can be many eV wide, and another zero could have counted. Its energy hasn't been tested against measurement."], "structure": {"cell": {"a": 11.709, "b": 5.838, "c": 5.4, "beta": 92.33}, "sites": [["Sr", "4i", 0.1431, 0, 0.5001], ["Pt", "4e", 0.25, 0.25, 0], ["Pt", "4g", 0, 0.2268, 0], ["Pt", "4i", 0.3981, 0, 0.3598], ["Si", "4i", 0.3811, 0, 0.7839]], "relaxed_in": "r²SCAN", "starting_structure": "a calculated one from the Alexandria database"}, "values": {"unscreened_plasma_energy_of_free_electrons_eV": 3.53, "least_unscreened_plasma_energy_over_polarisations_eV": 3.37, "polarisation_of_plasmon_and_onset": "none, as they are those of the mean ε", "lowest_plasmon_eV": 13.34, "interband_onset_eV": null, "reflectance_percent": {"450 nm": 49, "550 nm": 55, "633 nm": 56, "650 nm": 57}, "permittivity_at_633_nm": {"ε1": -3.5, "ε2": 18}, "interband_ε2": {"0.5 eV": 60, "0.75 eV": 37, "1 eV": 31, "1.25 eV": 34, "1.5 eV": 29, "2 eV": 18, "3 eV": 12, "5 eV": 5.5}, "plasmonic_quality_−ε1/ε2_at_633_nm": 0.2, "colour_CIELAB": {"L*": 78, "a*": 0, "b*": 5, "C*": 5}, "sunlight_absorbed_by_an_opaque_piece_percent": 42, "daylight_through_a_10_nm_film_percent": 27, "width_of_hyperbolic_range_eV": 0.0, "absorption_of_a_small_sphere_in_water_um2_per_um3": {"400 to 700 nm": 19, "700 to 1350 nm": 4.7}, "mean_interband_ε2_from_800_to_2500_nm": 36}, "ground_state": {"method": "r²SCAN", "program": "dft", "energy_above_hull_meV_per_atom": 77, "magnetic_order": "none"}, "notes_on_the_results": {"notes": ["The free electrons' plasma energy is 3.53 eV (3.7 at 38° from c, 3.6 along b and 3.4 at 41° from a). The mean ε₁ first rises through zero at 0.92 eV, but with an ε₂ of 33 that is too damped to count as a plasmon. The lowest zero that is sharp, or has little loss, is the plasmon at 13.34 eV.", "The mean ε₂ of the transitions between bands is already over 1 at 0.3 eV, the lowest energy that is looked at, so no onset is given. A clear window, in which it stays under 1 just above the plasmon, is looked for only where the plasmon lies under 5 eV.", "At 633 nm, depending on the polarisation, the reflectance runs from 55 to 58%, a contrast of 3 points.", "The absorption of a small sphere of it in water has no strong, clear peak between 0.5 and 5 eV, but rises to 68 μm² per μm³ by 5 eV. The sphere's plasmon needs ε₁ near −3.5 and a small ε₂.", "From 4.44 eV to 5.70 eV, ε₁ is negative for one polarisation and positive for another, and that is the widest of several such stretches. But to count as hyperbolic it has to be larger in size than ε₂ in both, and no such range is 0.05 eV wide. Within that stretch it comes nearest at 4.80 eV, where ε is −0.77 + 5.7i nearly perpendicular to the bc plane and 0.80 + 5.9i at 7° from c."]}, "run_times": {"this_property": ["r²SCAN single point with independent-particle optics (10 atoms, 336 k-points, 168-point k-mesh for the optics, 165 bands, k·p interpolation between the k-points): 43 s on 16 vCPUs (AMD EPYC)."]}}